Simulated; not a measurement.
{"formula": "ZnSnP2", "space_group": "I-42d", "property": "the electronic and static permittivities, Born charges and optical vibrations at Γ", "method": {"name": "the dielectric response, starting from the crystal as relaxed in RPBE", "program": "our DFT code", "run_in": "RPBE", "as_run": ["Our DFT code calculated the response to a field and the vibrations at Γ by perturbation theory in RPBE, for the relaxed crystal."], "by_quantity": ["birefringence: RPBE, of the electrons alone, at long wavelengths; in size", "refractive index: RPBE, of the electrons alone, at long wavelengths"], "in_general": "Perturbation theory gives the electronic permittivity and, except in most magnets, the Born charges. Where it can't take the ground state's functional, another stands in. Harmonic vibrations give the ions' part. Against measurements, r²SCAN's electronic permittivity was typically 5% off (HSE06's 2%), at worst 31% high or 66% low, and the top frequency 3%. Across 120 crystals, r²SCAN's static permittivity was typically 4% off below 20, and 21% above. Our DFT code gives the electrons' response and force constants. A repeat uses VASP. Our own scripts take slopes where runs give only forces or Berry phases, impose symmetry and sum rules, find the modes, and apply Gonze and Lee's formulas.", "caveats": ["In our tests r²SCAN's ε∞ was 7% above measurement in GaAs, but 29% in Cu₂O, whose band edge has d states."]}, "notes": ["Our DFT code calculated the response to a field and the vibrations at Γ by perturbation theory in RPBE, for the relaxed crystal."], "caution": "Some of these results are doubtful; see the notes after them.", "structure": {"cell": {"a": 5.761, "c": 11.538}, "sites": [["Zn", "4a", 0, 0, 0], ["Sn", "4b", 0, 0, 0.5], ["P", "8d", 0.2299, 0.25, 0.125]], "relaxed_in": "RPBE", "starting_structure": "a calculated one from the Materials Project"}, "values": {"electronic_permittivity": 12.35, "static_permittivity": 15.0, "refractive_index": 3.515, "birefringence": 0.015, "lowest_optical_vibration_at_Γ_in_cm⁻¹": 82, "highest_vibration_at_Γ_without_the_longitudinal_shift_in_cm⁻¹": 329, "highest_vibration_at_Γ_with_the_longitudinal_shift_in_cm⁻¹": 333}, "notes_on_the_results": {"notes": ["Electronic permittivity ε∞, with the ions held: 12.32 in the plane of a and b and 12.42 along c, with a mean of 12.35. Well below the gap and above the vibrations, the mean gives a refractive index of 3.515, and the birefringence is 0.015, with the higher index for a field along c. In RPBE, whose gaps are usually too narrow, the least direct gap is only 0.65 eV, so the index and the figures that follow from it may be too large. In our tests r²SCAN's ε∞ was 7% above measurement in GaAs, but 29% in Cu₂O, whose band edge has d states.", "Born charges in e, as means over directions: Zn +1.89, Sn +2.58, P −2.24.", "Static permittivity, with the ions free and the cell held: 14.9 in the plane of a and b and 15.2 along c, with a mean of 15.0. Of the 2.66 that the ions add to the mean, 0.86 comes from the vibration at 292 cm⁻¹ (kinetic energy 74% P and 18% Zn), 0.74 from that at 286 cm⁻¹ (81% P and 18% Zn) and 0.71 from that at 300 cm⁻¹ (80% P and 16% Sn). The polar vibrations' mean frequency, weighted by what each adds and taken over inverse squares, is 284 cm⁻¹. That leaves out those under 162 cm⁻¹, which together add only 0.02.", "Optical vibrations at Γ, without the longitudinal shift, in cm⁻¹: 82* (×2), 94*, 98, 109* (×2), 162* (×2), 189, 279, 282, 286* (×2), 292*, 300* (×2), 310, 311* (×2), 326, 329*. Those marked * are infrared-active. The lowest one's kinetic energy is 45% Sn, 40% Zn and 15% P, and the highest one's 90% P. With the field that a long polar wave brings, the highest frequency in any direction is 333 cm⁻¹, and that vibration's kinetic energy is 85% P and 15% Sn."], "on_the_method": {"caveats": ["In RPBE, whose gaps are usually too narrow, the least direct gap is only 0.65 eV, so the index and the figures that follow from it may be too large."]}}, "run_times": {"this_calculation": ["Our DFT code, RPBE DFPT Γ-point phonons, permittivity and Born charges with their ground state (8 atoms, 200 k-points, 5,280-point non-uniform k-mesh for the field's response in a reduced basis): 12 min on 32 vCPUs (Intel Xeon)."]}}